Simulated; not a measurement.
{"formula": "GaV4S8", "space_group": "F-43m", "property": "the elastic constants, and the bulk, shear and Young's moduli", "method": {"name": "small strains, starting from the crystal as relaxed in LDA", "program": "our DFT code", "run_in": "LDA", "as_run": ["Our DFT code strained the relaxed crystal, in LDA."], "in_general": "The cell is strained slightly along each independent direction, its atoms are relaxed, and the elastic constants are read from the stresses, in the ground state's own method and magnetic order. The moduli are Hill's means for a dense polycrystal at 0 K. They say how a perfect crystal gives at first, and nothing of when it yields or breaks. Our DFT code, VASP or ABINIT gives the forces and stresses, and our own scripts fit the constants to them. Outside our DFT code they also relax the atoms, and they correct VASP's stress for its cutoff."}, "notes": ["Our DFT code strained the relaxed crystal, in LDA."], "values": {"bulk_modulus_in_GPa": 98, "shear_modulus_in_GPa": 55, "Young's_modulus_in_GPa": 139}, "structure": {"cell": {"a": 9.419}, "sites": [["Ga", "4a", 0, 0, 0], ["V", "16e", 0.396, 0.396, 0.396], ["S", "16e", 0.1376, 0.1376, 0.1376], ["S", "16e", 0.631, 0.631, 0.631]], "relaxed_in": "LDA", "starting_structure": "a measured one from the Crystallography Open Database"}, "notes_on_the_results": {"notes": ["Elastic constants in GPa (atoms relaxed under strains of about 2%): C₁₁ = 160, C₁₂ = 67.4, C₄₄ = 62.2.", "A polycrystal, by Hill's mean: bulk modulus 98.1 GPa, shear modulus 55.1 GPa, Young's modulus 139 GPa, Poisson's ratio 0.26."]}, "run_times": {"this_calculation": ["Our DFT code, LDA relaxation in a fixed cell for the elastic constants, 2 runs (13 atoms, 10×10×10 k-mesh, 6 steps): 67 s to 2.1 min each on 16 vCPUs."]}}